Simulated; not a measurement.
{"formula": "LiRhO2", "space_group": "R-3m", "property": "Seebeck coefficient against doping and temperature", "of": {"carriers": "electrons"}, "method": {"name": "Boltzmann equation at a constant relaxation time, on r²SCAN's bands with spin–orbit coupling", "program": "The DFT code and BoltzTraP2 26.3.1", "known_error": "In our only tests with gaps over 1 eV in r²SCAN, on three oxides and TiCoSb, whose gaps reach 2.2 eV, it fell short of all 14 measured coefficients, typically by a third."}, "notes": ["BoltzTraP2 interpolated the bands from 285 k-points that symmetry leaves distinct, and misses further points near the edges by about 1 meV.", "Each mass is that of one parabolic band with as many electrons and the same conductivity or Seebeck coefficient.", "The values without an axis are for grains of all orientations side by side.", "While one sign of carrier conducts, the coefficient depends on how the relaxation time changes with energy, and not on its length. The second set of values has scattering in proportion to the density of states, which in doped crystals missed measurements by more, nearly always falling short, and sometimes had the wrong sign.", "Doping only moves the Fermi level in the static crystal's bands, which is crude at 10²¹ per cm³. Phonon drag and polarons are left out, and whether the crystal can be so doped or so heated isn't calculated.", "The remaining notes are on the crystal's structure and ground state.", "In our tests on compounds of Rh, Ir, Pd, Pt or Au with oxygen or a halogen, the gap in r²SCAN was typically 30 to 50% narrower than HSE06's, which may itself be too wide."], "caution": "Some of these results are doubtful; see the notes after them.", "values": {"net_doping_per_cm3": [1e+18, 1e+19, 1e+20, 1e+21], "seebeck_coefficient_microvolt_per_K": {"300 K": [-674, -476, -281, -113], "600 K": [-766, -568, -371, -184], "900 K": [-817, -619, -421, -229]}, "seebeck_coefficient_with_scattering_by_density_of_states_microvolt_per_K": {"300 K": [-618, -420, -228, -70], "600 K": [-708, -510, -313, -130], "900 K": [-760, -561, -364, -173]}, "seebeck_coefficient_by_axis_microvolt_per_K": {"a": {"300 K": [-674, -476, -282, -113], "600 K": [-766, -568, -371, -184], "900 K": [-818, -620, -422, -229]}, "c": {"300 K": [-674, -476, -281, -113], "600 K": [-767, -569, -372, -185], "900 K": [-816, -618, -420, -227]}}, "conductivity_over_relaxation_time_1e18_per_ohm_m_s": {"300 K": [0.023, 0.23, 2.3, 22], "600 K": [0.021, 0.21, 2.1, 20], "900 K": [0.018, 0.18, 1.8, 17]}, "conductivity_over_relaxation_time_by_axis_1e18_per_ohm_m_s": {"a": {"300 K": [0.026, 0.26, 2.5, 24], "600 K": [0.023, 0.23, 2.3, 21], "900 K": [0.02, 0.2, 2.0, 19]}, "c": {"300 K": [0.019, 0.19, 1.9, 18], "600 K": [0.017, 0.17, 1.7, 16], "900 K": [0.015, 0.15, 1.5, 14]}}, "undoped_seebeck_coefficient_microvolt_per_K": {"900 K": -735}, "undoped_seebeck_coefficient_with_scattering_by_density_of_states_microvolt_per_K": {"900 K": -984}, "undoped_seebeck_coefficient_by_axis_microvolt_per_K": {"a": {"900 K": -696}, "c": {"900 K": -846}}, "undoped_conductivity_over_relaxation_time_1e18_per_ohm_m_s": {"900 K": 0.0004}, "undoped_conductivity_over_relaxation_time_by_axis_1e18_per_ohm_m_s": {"a": {"900 K": 0.00045}, "c": {"900 K": 0.00031}}, "undoped_carriers_of_each_sign_per_cm3": {"900 K": 1.8e+16}, "fermi_level_above_the_conduction_band_bottom_eV": {"300 K": [-0.14, -0.08, -0.01, 0.08], "600 K": [-0.33, -0.22, -0.09, 0.05], "900 K": [-0.56, -0.38, -0.2, 0.0]}, "conductivity_mass_in_electron_masses": {"300 K": [1.2, 1.2, 1.2, 1.3], "600 K": [1.4, 1.4, 1.4, 1.4], "900 K": [1.6, 1.6, 1.6, 1.6]}, "seebeck_mass_in_electron_masses": {"300 K": [4.1, 4.1, 4.1, 4.2], "600 K": [4.1, 4.1, 4.1, 4.2], "900 K": [4.1, 4.1, 4.1, 4.1]}, "highest_power_factor_over_relaxation_time_1e10_W_per_m_K2_s": {"300 K": 28, "600 K": 66, "900 K": 90}, "doping_at_that_power_factor_per_cm3": {"300 K": 7e+20, "600 K": 1e+21, "900 K": 1e+21}, "seebeck_coefficient_at_that_power_factor_microvolt_per_K": {"300 K": -139, "600 K": -184, "900 K": -229}, "gap_of_these_bands_eV": 1.85}, "structure": {"cell": {"a": 3.04, "c": 14.09}, "sites": [["Li", "3a", 0, 0, 0], ["Rh", "3b", 0, 0, 0.5], ["O", "6c", 0, 0, 0.2434]], "relaxed_in": "r²SCAN", "starting_structure": "a calculated one from the Materials Project"}, "ground_state": {"method": "r²SCAN", "program": "dft", "energy_above_hull_meV_per_atom": 0, "magnetic_order": "none"}, "notes_on_the_results": {"notes": ["The bands have a gap of 1.85 eV, against a gap of 1.85 eV without spin–orbit coupling.", "Within 0.3 eV of their bottom, the conduction bands have minima at a point near k = (0.28, 0, 1.09) (6 valleys). Here k is in the reciprocal axes of the conventional cell. Valleys with a barrier of under 15 meV between them count as one.", "The undoped values hang on the gap, and the coefficient above all on the assumption that electrons and holes have the same relaxation time. At 900 K they hold only for a perfect crystal, since a real one's defects can outnumber so few carriers. At 900 K the coefficient can be tens of μV/K off, since the sums count no state over 18 kT from the Fermi level. At 300 and 600 K the gap is too wide for the sums to give them.", "The highest power factor is sought among the dopings of 10¹⁷ to 10²¹ per cm³ that give the coefficient the carriers' own sign, and leave the Fermi level within 0.5 eV of the gap. At 600 and 900 K it is still rising at one of those limits."]}, "run_times": {"this_property": ["r²SCAN+SOC single point with band energies, 2 runs (4 atoms, 256 k-points): 10 s (bands at 132 k-points) and 12 s (bands at 181 k-points) on 4 vCPUs (AMD EPYC).", "BoltzTraP2, band interpolation and Boltzmann transport (4 atoms, 5 bands, 285 irreducible k-points): 7 s on 4 vCPUs (AMD EPYC).", "BoltzTraP2, band interpolation and search for valleys (4 atoms, 5 bands, 285 irreducible k-points): 3 s on 4 vCPUs (AMD EPYC).", "Together these used 2.1 vCPU-minutes."]}}